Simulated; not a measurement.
{"material": "amorphous Mg₀.₈Y₀.₂O₁.₁ on GaN", "family": "amorphous insulators on GaN and silicon carbide", "design": {"channel": "GaN", "host": "Mg", "guest": "Y", "share": 0.2, "nitrogen": 0}, "what": "one cell of amorphous Mg₀.₈Y₀.₂O₁.₁", "formula": "Mg48Y12O66", "method": "Quenched from the melt with the learned potential PET-MAD, which also gave the vibrations, and relaxed with its cell in r²SCAN (our DFT code). The gap with vibrations is from one snapshot, so its difference from the gap at rest is noisy. A gap is at Γ. It passes over one filled level for every 20 anions, and up to as many empty ones that are spread over fewer than ten atoms. The optical permittivity is from r²SCAN in VASP.", "check_against_measurements": {"summary": "Barriers for holes were compared with 18 photoemission values from three groups, mostly of simple oxides on GaN. A change of insulator within one group's values was 0.63 eV off, against 1.03 eV for predicting no change, but among the metal oxides alone it was hardly better than predicting no change. Barriers for electrons failed the same check (1.6 eV off, no better than no change), and oxynitrides, the interface's own dipole and the other properties are unchecked.", "properties": {"barrier for holes": {"bar": "missed, with an error in a change of 0.63 eV, where 0.5 was allowed and predicting no change gives 1.03", "least_change_taken_as_resolved": "0.65 eV"}}, "failed": {"barrier for electrons": "an error in a change of 1.63 eV, against a bar of 0.50 and 1.60 for predicting no change"}}, "caveats": ["The hybrid's gaps of these glasses can miss those of real films by about 2 eV either way. Silica's is 9.9 eV against a measured 8.9 (Afanas'ev and Stesmans, 2000), and MgO's barriers on GaN are 2.3 eV for holes and 0.1 for electrons, against a measured 1.2 and 2.8 (Supardan and colleagues, 2019)."], "caution": "Some of these results are doubtful; see the notes after them.", "quench_ps": 13.8, "partly_crystallised": false, "density_g_cm3": 3.529, "optical_permittivity_zz": 3.162, "gap_ev": {"r2scan": 3.687, "hse06": 4.617, "dielectric_dependent_pbe0": 5.954, "dielectric_dependent_pbe0_with_vibrations": 5.53}, "cations": {"Mg": {"anions_around": 4.542, "median_bond_angstrom": 2.008}, "Y": {"anions_around": 6.167, "median_bond_angstrom": 2.292}}, "largest_force_left_ev_angstrom": 0.043, "structure_from_learned_potential": {"lattice_angstrom": [[11.6, 0.0, 0.0], [0.0, 11.6, 0.0], [0.0, 0.0, 11.6]], "sites_fractional": [["Mg", 0.2162, 0.5036, 0.0009], ["Mg", 0.3583, 0.3869, 0.8253], ["O", 0.9767, 0.713, 0.5655], ["O", 0.8006, 0.6618, 0.0159], ["Mg", 0.1092, 0.9569, 0.9493], ["Mg", 0.7466, 0.3969, 0.4885], ["O", 0.1268, 0.4729, 0.6634], ["Mg", 0.8443, 0.2302, 0.8988], ["Mg", 0.8315, 0.301, 0.1714], ["O", 0.9114, 0.4335, 0.5182], ["O", 0.5673, 0.7096, 0.6505], ["O", 0.4072, 0.9624, 0.1863], ["Mg", 0.8392, 0.7995, 0.6211], ["O", 0.4808, 0.008, 0.8202], ["Mg", 0.2041, 0.2999, 0.6592], ["O", 0.7875, 0.7155, 0.2538], ["Mg", 0.3337, 0.4173, 0.4741], ["O", 0.2726, 0.7764, 0.3566], ["Mg", 0.92, 0.723, 0.4012], ["Y", 0.7488, 0.4498, 0.7721], ["O", 0.2092, 0.2948, 0.8395], ["O", 0.1675, 0.1216, 0.0006], ["Mg", 0.5069, 0.6327, 0.7887], ["O", 0.2839, 0.9272, 0.9438], ["O", 0.0776, 0.817, 0.8337], ["O", 0.977, 0.2909, 0.2587], ["O", 0.2488, 0.7281, 0.6727], ["Mg", 0.271, 0.2559, 0.0364], ["Mg", 0.0226, 0.9517, 0.4562], ["Y", 0.4485, 0.5832, 0.0715], ["Y", 0.309, 0.0958, 0.8416], ["Mg", 0.7242, 0.9452, 0.8184], ["O", 0.4688, 0.7786, 0.8646], ["O", 0.633, 0.4299, 0.6246], ["O", 0.0612, 0.5162, 0.9443], ["Mg", 0.5518, 0.5698, 0.5508], ["Mg", 0.1371, 0.0649, 0.6362], ["Y", 0.5055, 0.9342, 0.9975], ["O", 0.8292, 0.0669, 0.8577], ["Mg", 0.2715, 0.3939, 0.2484], ["Y", 0.8732, 0.1653, 0.3714], ["O", 0.5841, 0.4392, 0.104], ["Mg", 0.7258, 0.4987, 0.026], ["Mg", 0.8011, 0.0208, 0.0289], ["Mg", 0.3946, 0.6592, 0.3684], ["O", 0.3845, 0.5733, 0.5113], ["O", 0.3971, 0.1446, 0.0105], ["Mg", 0.8992, 0.6271, 0.169], ["O", 0.8248, 0.1282, 0.1819], ["Mg", 0.2724, 0.9407, 0.3045], ["O", 0.6682, 0.9186, 0.2054], ["Mg", 0.4979, 0.8684, 0.7205], ["O", 0.3507, 0.3842, 0.6405], ["Y", 0.9653, 0.6846, 0.9144], ["O", 0.1444, 0.4715, 0.1617], ["O", 0.3547, 0.4015, 0.006], ["Y", 0.1787, 0.6637, 0.2068], ["O", 0.6382, 0.5174, 0.4106], ["Mg", 0.1667, 0.1954, 0.4063], ["O", 0.088, 0.2117, 0.5656], ["Mg", 0.7114, 0.7243, 0.8847], ["O", 0.042, 0.0902, 0.3577], ["O", 0.6403, 0.5695, 0.8709], ["O", 0.0136, 0.6165, 0.3107], ["Mg", 0.7745, 0.8908, 0.3348], ["Mg", 0.9479, 0.9627, 0.7814], ["O", 0.737, 0.3062, 0.3411], ["Mg", 0.285, 0.026, 0.0897], ["Mg", 0.0074, 0.4145, 0.0738], ["O", 0.9442, 0.8739, 0.3325], ["O", 0.4072, 0.3413, 0.3458], ["Y", 0.5727, 0.3882, 0.2837], ["O", 0.5362, 0.7421, 0.111], ["O", 0.9646, 0.9737, 0.0468], ["O", 0.7526, 0.7818, 0.4758], ["O", 0.8018, 0.2149, 0.5516], ["O", 0.9693, 0.2576, 0.0163], ["O", 0.5287, 0.1723, 0.5625], ["O", 0.2909, 0.1323, 0.6605], ["O", 0.3599, 0.5582, 0.237], ["O", 0.1584, 0.9553, 0.1799], ["O", 0.2724, 0.6581, 0.0333], ["Mg", 0.6266, 0.1693, 0.4274], ["Mg", 0.7054, 0.7779, 0.1138], ["O", 0.0275, 0.7229, 0.0988], ["Mg", 0.0696, 0.2026, 0.8815], ["Mg", 0.5873, 0.8307, 0.5234], ["Mg", 0.2929, 0.8193, 0.5317], ["O", 0.6383, 0.1027, 0.0272], ["O", 0.8305, 0.8094, 0.7912], ["O", 0.7335, 0.0382, 0.4138], ["Mg", 0.5042, 0.319, 0.6416], ["Mg", 0.985, 0.5547, 0.6142], ["O", 0.498, 0.2642, 0.8033], ["O", 0.687, 0.8756, 0.9654], ["O", 0.1874, 0.3744, 0.4033], ["O", 0.9206, 0.959, 0.6088], ["O", 0.3578, 0.5591, 0.816], ["Y", 0.5495, 0.2623, 0.9867], ["O", 0.2406, 0.2256, 0.2005], ["Y", 0.0483, 0.1302, 0.1559], ["Y", 0.2787, 0.7514, 0.8657], ["Mg", 0.0092, 0.8744, 0.1756], ["Mg", 0.0959, 0.7971, 0.657], ["O", 0.9408, 0.3027, 0.779], ["O", 0.4348, 0.9078, 0.5667], ["Mg", 0.6769, 0.6701, 0.3636], ["O", 0.9047, 0.554, 0.767], ["Mg", 0.7774, 0.0462, 0.5813], ["O", 0.7279, 0.3465, 0.9289], ["Mg", 0.3878, 0.1758, 0.2823], ["Mg", 0.9446, 0.2825, 0.6122], ["Mg", 0.5159, 0.8497, 0.2428], ["Mg", 0.2807, 0.5597, 0.6571], ["O", 0.5332, 0.754, 0.3788], ["O", 0.0917, 0.0532, 0.7988], ["O", 0.5545, 0.1862, 0.2731], ["O", 0.1551, 0.9195, 0.5528], ["O", 0.857, 0.4638, 0.1345], ["Mg", 0.6576, 0.0838, 0.1963], ["O", 0.3032, 0.0851, 0.3959], ["Mg", 0.039, 0.4385, 0.8026], ["O", 0.6547, 0.9669, 0.6686], ["Mg", 0.5581, 0.109, 0.7167], ["Mg", 0.3873, 0.0692, 0.5388], ["Y", 0.0231, 0.4382, 0.3572]]}, "structure_after_r2scan": {"lattice_angstrom": [[11.55, -0.017, -0.07], [-0.017, 11.398, -0.217], [-0.07, -0.217, 11.763]], "sites_fractional": [["Mg", 0.2319, 0.4947, 0.9679], ["Mg", 0.361, 0.3811, 0.813], ["O", 0.9884, 0.7182, 0.5683], ["O", 0.7994, 0.6674, 0.0156], ["Mg", 0.1133, 0.9622, 0.9581], ["Mg", 0.7392, 0.4013, 0.4905], ["O", 0.1224, 0.4821, 0.6579], ["Mg", 0.8413, 0.2317, 0.8974], ["Mg", 0.8446, 0.3116, 0.1706], ["O", 0.8982, 0.442, 0.5368], ["O", 0.5555, 0.7094, 0.6609], ["O", 0.4135, 0.9776, 0.1934], ["Mg", 0.8488, 0.806, 0.6215], ["O", 0.4726, 0.9954, 0.8106], ["Mg", 0.1976, 0.3062, 0.6516], ["O", 0.7816, 0.7074, 0.2563], ["Mg", 0.336, 0.4223, 0.4719], ["O", 0.2702, 0.7736, 0.345], ["Mg", 0.9287, 0.7134, 0.4046], ["Y", 0.7474, 0.4479, 0.7674], ["O", 0.1944, 0.321, 0.8357], ["O", 0.1678, 0.1359, 0.0], ["Mg", 0.4997, 0.6269, 0.7982], ["O", 0.2855, 0.9319, 0.9508], ["O", 0.0789, 0.8167, 0.8391], ["O", 0.9911, 0.294, 0.2603], ["O", 0.2668, 0.7478, 0.6832], ["Mg", 0.2736, 0.2735, 0.0451], ["Mg", 0.0287, 0.9502, 0.4502], ["Y", 0.4525, 0.5748, 0.081], ["Y", 0.3054, 0.0952, 0.8419], ["Mg", 0.7119, 0.944, 0.8119], ["O", 0.4563, 0.7727, 0.8743], ["O", 0.6237, 0.4299, 0.6244], ["O", 0.0689, 0.5273, 0.9379], ["Mg", 0.5428, 0.5712, 0.5563], ["Mg", 0.1148, 0.0693, 0.6395], ["Y", 0.499, 0.937, 0.9926], ["O", 0.8219, 0.0663, 0.8586], ["Mg", 0.2766, 0.3808, 0.2536], ["Y", 0.8678, 0.1679, 0.3625], ["O", 0.5939, 0.4341, 0.1095], ["Mg", 0.7283, 0.498, 0.021], ["Mg", 0.7959, 0.0194, 0.024], ["Mg", 0.4005, 0.6618, 0.3656], ["O", 0.3743, 0.5867, 0.5103], ["O", 0.3972, 0.1501, 0.0021], ["Mg", 0.8991, 0.6255, 0.1713], ["O", 0.8261, 0.134, 0.1792], ["Mg", 0.2722, 0.9396, 0.2938], ["O", 0.6764, 0.9204, 0.2072], ["Mg", 0.446, 0.8424, 0.7186], ["O", 0.3492, 0.3884, 0.6346], ["Y", 0.9648, 0.6877, 0.9212], ["O", 0.1782, 0.4333, 0.1223], ["O", 0.381, 0.3979, 0.9861], ["Y", 0.1835, 0.6434, 0.2021], ["O", 0.626, 0.5189, 0.4169], ["Mg", 0.1633, 0.1911, 0.4018], ["O", 0.0727, 0.2183, 0.5573], ["Mg", 0.7134, 0.7238, 0.8815], ["O", 0.0358, 0.0862, 0.3502], ["O", 0.6379, 0.5675, 0.8708], ["O", 0.0173, 0.5966, 0.3093], ["Mg", 0.7805, 0.88, 0.335], ["Mg", 0.9445, 0.9599, 0.7957], ["O", 0.767, 0.336, 0.3309], ["Mg", 0.2902, 0.051, 0.0979], ["Mg", 0.0197, 0.4184, 0.0606], ["O", 0.9527, 0.8596, 0.331], ["O", 0.4156, 0.3387, 0.3518], ["Y", 0.5828, 0.3812, 0.286], ["O", 0.534, 0.7413, 0.1169], ["O", 0.9614, 0.9677, 0.0438], ["O", 0.7599, 0.7746, 0.4821], ["O", 0.7841, 0.2219, 0.546], ["O", 0.9645, 0.2578, 0.0145], ["O", 0.5113, 0.1603, 0.56], ["O", 0.2723, 0.14, 0.6644], ["O", 0.3628, 0.5491, 0.2414], ["O", 0.1601, 0.9633, 0.1692], ["O", 0.2785, 0.6491, 0.0395], ["Mg", 0.6277, 0.1425, 0.4494], ["Mg", 0.7022, 0.7762, 0.1135], ["O", 0.0321, 0.7156, 0.1063], ["Mg", 0.0688, 0.2093, 0.8828], ["Mg", 0.591, 0.8389, 0.5397], ["Mg", 0.2913, 0.8146, 0.5217], ["O", 0.6325, 0.1053, 0.0297], ["O", 0.8291, 0.8131, 0.7883], ["O", 0.7514, 0.0279, 0.4208], ["Mg", 0.4995, 0.3118, 0.6362], ["Mg", 0.9781, 0.5653, 0.6276], ["O", 0.491, 0.255, 0.7925], ["O", 0.6805, 0.8764, 0.9607], ["O", 0.19, 0.3726, 0.4012], ["O", 0.937, 0.9671, 0.6175], ["O", 0.3422, 0.5564, 0.8176], ["Y", 0.5473, 0.2685, 0.9753], ["O", 0.2634, 0.2105, 0.2005], ["Y", 0.0458, 0.1337, 0.1511], ["Y", 0.2705, 0.748, 0.8832], ["Mg", 0.0148, 0.8737, 0.1754], ["Mg", 0.1061, 0.8098, 0.6642], ["O", 0.935, 0.3044, 0.7777], ["O", 0.4296, 0.9078, 0.5674], ["Mg", 0.6748, 0.6696, 0.3705], ["O", 0.9006, 0.5599, 0.7746], ["Mg", 0.7936, 0.0505, 0.5851], ["O", 0.722, 0.3467, 0.917], ["Mg", 0.4014, 0.1646, 0.2967], ["Mg", 0.9308, 0.2873, 0.6134], ["Mg", 0.5215, 0.8572, 0.2455], ["Mg", 0.2773, 0.5672, 0.6574], ["O", 0.5361, 0.7655, 0.383], ["O", 0.0907, 0.0536, 0.8043], ["O", 0.5735, 0.181, 0.2988], ["O", 0.1603, 0.9233, 0.5512], ["O", 0.8678, 0.4663, 0.1151], ["Mg", 0.6583, 0.0865, 0.1923], ["O", 0.2971, 0.0811, 0.397], ["Mg", 0.0447, 0.4389, 0.7995], ["O", 0.6656, 0.9725, 0.6561], ["Mg", 0.5469, 0.092, 0.7047], ["Mg", 0.3642, 0.0642, 0.5442], ["Y", 0.0161, 0.4305, 0.3845]]}, "notes_on_the_results": {"known_limit": "Against 12 measured cases on GaN and SiC, ten of this method's conduction edges were within about 0.8 eV, as often high as low. MgO's was about 3 eV too low, and that of an oxide of Al and Ti 1.5 eV too high. So a change in the barrier for electrons between insulators was no better than predicting none. "}, "run_times": ["r²SCAN and HSE06 on the channel's crystal in our DFT code (4 atoms): 11 s on 16 vCPUs (Intel Xeon).", "melt, quench and vibrations of the glass with PET-MAD, 6 runs (126 atoms): 1,035 to 3,420 s each on 4 vCPUs (AMD EPYC, Intel Xeon).", "r²SCAN relaxation of the glass in our DFT code, 6 runs (126 atoms): 81 to 481 s each on 16 vCPUs (AMD EPYC, Intel Xeon).", "levels of the glass in our DFT code, once with HSE06 and twice with dielectric-dependent PBE0, 6 runs (126 atoms): 301 to 694 s each on 16 vCPUs (AMD EPYC, Intel Xeon).", "melt and quench of the insulator on the channel with PET-MAD, 10 runs (303 atoms): 1,526 to 2,044 s each on 16 vCPUs (AMD EPYC).", "r²SCAN relaxation of the stack in our DFT code, 10 runs (393 atoms): 382 to 830 s each on 16 vCPUs (Intel Xeon)."]}